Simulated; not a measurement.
{"guest": "Mo", "face": "Al₃Ta(110)", "about": "Mo in place of Al, from the face inwards. That bears on whether it gathers at the face of a growing film of Al3Ta, or is buried in it. The face was cut from the crystal with a = 3.85, c = 8.55 Å, with Al outermost.", "method": "Plane-wave PAW DFT in VASP 6.6.1, with its usual datasets at 450 eV. rev-vdW-DF2 made the structures, from the proposals of the learned potential PET-MAD. RPBE, BEEF-vdW and r²SCAN+rVV10 are single points on those, with all lengths scaled to each one's own lattice. The face is an ideal one, in a small cell with no other defect, and energies are electronic unless they say otherwise. The slab is Al42Ta12, 10.8 Å thick with its lowest 18 atoms held, in a cell of 0.70 nm² by 24.4 Å. Its k-mesh is 3×3 for structures and 4×4 shifted for energies, which are extrapolated from a Gaussian smearing of 0.2 eV, and have a dipole correction. The slab's runs have no spin, and each state was tested for a magnet from one start in rev-vdW-DF2. Against rev-vdW-DF2's, lengths are +0.9% in RPBE, +0.2% in BEEF-vdW, -0.5% in r²SCAN+rVV10. The guest is counted from solid Mo, and the atom that it replaces from solid Al, which needn't be in equilibrium with this compound.", "search": "One Al atom was replaced in each of 4 of its planes, which belong to 2 unlike sublattices. Energies are compared within each. At each site, PET-MAD relaxed 32 starts up to 1.5 Å off the site, and DFT the lowest one or two that stayed within 2.4 Å of it and left the other atoms on theirs. Any structure in which whole planes of the film had slid was set aside, even if lower, since these values are for the unfaulted film. The guest may be lower between the atoms, on top of the face, or where a neighbour has filled the site, none of which is sought here, and nor is any barrier.", "known_errors": ["Our check against measurements, mostly quoted ones, had only lone atoms in pure metals, with no halogen and only two on a lattice site. It added the interstitials' zero-point energies. For the deepest H's energy against the enthalpy of solution in the bulk, in 14 cases (H), rev-vdW-DF2 was off by a mean 0.11 eV (24% of their mean size), and by 21% in the changes between them, which met our mark. The first figure is 42% in RPBE, 52% in BEEF-vdW and 23% in r²SCAN+rVV10. For the face's state against the deepest, beside the enthalpy of segregation, in 15 cases (C, S, Si and H), rev-vdW-DF2 was off by a mean 0.29 eV (23% of their mean size), and by 56% in the changes between them, which missed our mark. The first figure is 25% in RPBE, 25% in BEEF-vdW and 30% in r²SCAN+rVV10. Those on a lattice site were off by 0.70 eV (50%) and 0.75 eV (79%), against measurements that we had marked beforehand as weak.", "In random samples, the differences between a case's states and tops moved by a mean 0.01 eV (1% of their mean size) and at most 0.10 eV, in 174 cases, with two more k-points each way in rev-vdW-DF2. Lone atoms' formation energies then moved by a mean 0.01 eV (1% of their mean size) and at most 0.14 eV, in 171 cases. The Bader charges' grid wasn't tested.", "Our DFT code, a second code with its own datasets, differed on the energies between states and tops by a mean 0.02 eV (1% of their mean size) and at most 0.14 eV, in 122 cases, and in r²SCAN+rVV10 by a mean 0.02 eV (1% of their mean size) and at most 0.15 eV, in 122 cases. It didn't repeat the formation energies.", "On lattice sites, a larger slab moved those differences in rev-vdW-DF2 by a mean 0.11 eV (13% of their mean size) and at most 0.53 eV, in 18 cases, and the formation energies by a mean 0.09 eV (5% of their mean size) and at most 0.59 eV, in 20 cases.", "Between the atoms, a larger slab moved those differences in rev-vdW-DF2 by a mean 0.08 eV (4% of their mean size) and at most 0.37 eV, in 9 cases, and the formation energies by a mean 0.05 eV (4% of their mean size) and at most 0.20 eV, in 9 cases.", "With three times the starts, on the same potential, 1 of 119 states and 1 of 15 tops were new or over 0.05 eV lower."], "sites": [{"site_under_the_outermost_atoms_Å": 0.0, "sublattice": "A", "the_guest_lies": "in the site", "formation_energy_eV": {"rev-vdW-DF2": 2.16, "RPBE": 1.95, "BEEF-vdW": 2.0, "r²SCAN+rVV10": 2.28, "range": "0.33 eV, 16% of their mean size", "signs": "agree"}, "energy_over_that_at_5.3_Å_eV": {"rev-vdW-DF2": 0.54, "RPBE": 0.44, "BEEF-vdW": 0.43, "r²SCAN+rVV10": 0.48, "range": "0.11 eV, 23% of their mean size", "signs": "agree"}, "in_rev-vdW-DF2": {"move_off_the_site_Å": 0.04, "height_over_the_clean_face's_outermost_atoms_Å": 0.04, "nearest_neighbours_Å": {"Al": [2.65, 2.69, 2.69, 2.73, 2.73], "Ta": [2.74, 2.75]}, "bader_charge_e": -1.16, "largest_move_of_a_film_atom_Å": 0.12, "it_and_its_neighbours_Å": "Mo 0.00 0.00 0.04; Al 0.00 0.00 -2.61; Al -0.05 -2.69 0.10; Al 0.05 2.69 0.10; Al 2.08 1.39 -1.06; Al -2.09 -1.39 -1.06; Ta 2.05 -1.31 -1.24; Ta -2.05 1.31 -1.24"}}, {"site_under_the_outermost_atoms_Å": 1.1, "sublattice": "B", "the_guest_lies": "in the site", "formation_energy_eV": {"rev-vdW-DF2": 1.08, "RPBE": 0.99, "BEEF-vdW": 1.03, "r²SCAN+rVV10": 1.16, "range": "0.17 eV, 16% of their mean size", "signs": "agree"}, "energy_over_that_at_4.0_Å_eV": {"rev-vdW-DF2": -0.3, "RPBE": -0.32, "BEEF-vdW": -0.33, "r²SCAN+rVV10": -0.38, "range": "0.08 eV, 24% of their mean size", "signs": "agree"}, "in_rev-vdW-DF2": {"move_off_the_site_Å": 0.19, "height_over_the_clean_face's_outermost_atoms_Å": -1.24, "nearest_neighbours_Å": {"Al": [2.73, 2.73, 2.73, 2.73, 2.88, 2.88, 2.88, 2.88], "Ta": [2.78, 2.78, 2.78]}, "bader_charge_e": -0.79, "largest_move_of_a_film_atom_Å": 0.11, "it_and_its_neighbours_Å": "Mo 0.00 0.00 -1.24; Al 2.04 1.32 0.02; Al -2.04 1.32 0.02; Al -2.04 -1.32 0.02; Al 2.04 -1.32 0.02; Ta 0.00 0.00 -4.02; Ta 0.00 2.78 -1.23; Ta 0.00 -2.78 -1.23; Al 2.12 -1.37 -2.63; Al 2.12 1.37 -2.63; Al -2.12 -1.37 -2.63; Al -2.12 1.37 -2.63"}}, {"site_under_the_outermost_atoms_Å": 4.0, "sublattice": "B", "the_guest_lies": "in the site", "formation_energy_eV": {"rev-vdW-DF2": 1.38, "RPBE": 1.31, "BEEF-vdW": 1.36, "r²SCAN+rVV10": 1.54, "range": "0.23 eV, 16% of their mean size", "signs": "agree"}, "in_rev-vdW-DF2": {"move_off_the_site_Å": 0.07, "height_over_the_clean_face's_outermost_atoms_Å": -3.89, "nearest_neighbours_Å": {"Ta": [2.7, 2.75, 2.75, 2.78], "Al": [2.82, 2.82, 2.82, 2.82, 2.88, 2.88, 2.88, 2.88]}, "bader_charge_e": -0.73, "largest_move_of_a_film_atom_Å": 0.07, "it_and_its_neighbours_Å": "Mo 0.00 0.00 -3.89; Ta 0.00 0.00 -1.19; Ta 0.00 2.74 -3.98; Ta 0.00 -2.74 -3.98; Ta 0.00 0.00 -6.68; Al 2.11 1.36 -2.61; Al -2.11 1.36 -2.61; Al 2.11 -1.36 -2.61; Al -2.11 -1.36 -2.61; Al -2.10 1.36 -5.32; Al -2.10 -1.36 -5.32; Al 2.10 1.36 -5.32; Al 2.10 -1.36 -5.32"}}, {"site_under_the_outermost_atoms_Å": 5.3, "sublattice": "A", "the_guest_lies": "in the site", "formation_energy_eV": {"rev-vdW-DF2": 1.61, "RPBE": 1.5, "BEEF-vdW": 1.58, "r²SCAN+rVV10": 1.8, "range": "0.30 eV, 18% of their mean size", "signs": "agree"}, "in_rev-vdW-DF2": {"move_off_the_site_Å": 0.02, "height_over_the_clean_face's_outermost_atoms_Å": -5.31, "nearest_neighbours_Å": {"Al": [2.73, 2.74, 2.74, 2.75, 2.83, 2.83, 2.83, 2.83], "Ta": [2.82, 2.82, 2.82, 2.83]}, "bader_charge_e": -1.01, "largest_move_of_a_film_atom_Å": 0.08, "it_and_its_neighbours_Å": "Mo 0.00 0.00 -5.31; Al 0.00 0.00 -2.59; Al 0.00 -2.74 -5.32; Al 0.00 2.74 -5.32; Al 0.00 0.00 -8.07; Ta 2.09 1.35 -6.64; Ta -2.09 -1.35 -6.64; Ta 2.09 -1.35 -3.97; Ta -2.09 1.35 -3.97; Al 2.06 -1.36 -6.69; Al -2.06 1.36 -6.69; Al 2.06 1.36 -3.94; Al -2.06 -1.36 -3.94"}}], "run_times": ["rev-vdW-DF2 single points on a crystal at several volumes in VASP, 3 runs (1 to 4 atoms): 353 to 444 s each on 16 vCPUs (AMD EPYC).", "RPBE single points on a crystal at several volumes in VASP, 3 runs (1 to 4 atoms): 19 to 73 s each on 16 vCPUs (AMD EPYC).", "BEEF-vdW single points on a crystal at several volumes in VASP, 3 runs (1 to 4 atoms): 347 to 571 s each on 16 vCPUs (AMD EPYC).", "r²SCAN+rVV10 single points on a crystal at several volumes in VASP, 3 runs (1 to 4 atoms): 94 to 232 s each on 16 vCPUs (AMD EPYC).", "a search with the learned potential PET-MAD, 5 runs (54 atoms): 38 to 81 s each on 16 vCPUs (AMD EPYC, Intel Xeon).", "rev-vdW-DF2 relaxation of a slab in VASP, with the learned potential PET-MAD choosing the steps, 6 runs (54 atoms): 273 to 507 s each on 16 vCPUs (AMD EPYC, Intel Xeon).", "rev-vdW-DF2 single point on a slab in VASP, with Bader's charges by critic2, 5 runs (54 atoms): 267 to 482 s each on 16 vCPUs (AMD EPYC, Intel Xeon).", "RPBE, BEEF-vdW and r²SCAN+rVV10 single points on a slab in VASP, 5 runs (54 atoms): 879 to 1,543 s each on 16 vCPUs (AMD EPYC, Intel Xeon).", "rev-vdW-DF2 test for spin in VASP, 5 runs (54 atoms): 801 to 4,511 s each on 16 vCPUs (AMD EPYC, Intel Xeon)."]}